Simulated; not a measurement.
{"conductor": "PdSi (MnP type)", "space_group": "Pnma (62)", "shape": "a free-standing wire along [100]", "atoms_in_the_bare_cut's_repeat": "Pd6Si6", "nominal_diameter_nm_at_r²SCAN's_lattice": 0.64, "series": ["The wires of PdSi (MnP type) along [100]"], "about": "The ballistic conductance counts the channels that are open along the current, with the atoms at rest. It's the most that this perfect periodic structure could pass, with ideal contacts, and isn't a resistivity: a real line conducts far less once it's longer than a mean free path, and roughness can scatter its surface's states most.", "method": "Plane-wave PAW DFT in VASP, in r²SCAN, PBEsol, RPBE and PBEsol+SOC, at 450 eV, with the datasets Si and Pd, about 11 Å of vacuum and no dipole correction. The structure is r²SCAN's, and in PBEsol and RPBE it's scaled evenly to that method's own bulk volume, without being relaxed again. PBEsol+SOC adds spin–orbit coupling to PBEsol's converged potential, without further self-consistency. The self-consistent run, which gives the work function, has a Gaussian smearing of 0.06 eV, and k-points that span 60 Å or more. In its fixed potential we took the bands and their slopes at 48 k-points in r²SCAN, on a mesh that is 4 times as fine near the Fermi level. Our own script then continued each level linearly across its cell of that mesh, found the chemical potential at 300 K, and averaged the number of open channels over the electrons' energies. The bulk's values are calculated likewise, along the same direction. The nominal diameter and cross-section are those of a cylinder that holds the conductor's atoms at the bulk's mean volume for an atom. The excess energy is at 0 K, over as much of the bulk crystal as its atoms make. 1 fΩ m² is 10⁻¹⁵ Ω m², and one quantum is 77.5 µS.", "structure_found_by": "Of the round cuts of about this diameter through the crystal, we took the one that breaks the fewest bonds for its girth and keeps near the formula, by a count of bonds and not by DFT. It keeps r²SCAN's bulk lattice along its axis, in the shortest repeat. PBEsol relaxed all its atoms, both as cut and from a shaken start with no symmetry. The shaken one ended no lower, to within 5 meV, so r²SCAN then relaxed the other. Longer repeats and other packings weren't searched, so it needn't be the lowest form, and a real wire might reconstruct or break up. r²SCAN's relaxation has 0.1 eV of smearing, and k-points that span 80 Å or more. With those it also tried a start with parallel moments and one with mixed signs. No moment of 0.1 μB stayed that lowers the cell by 3 meV, so the final runs start with no spin. r²SCAN was also searched again with its final run's settings, from parallel and mixed moments, and the lowest settled state is taken if it's over 3 meV lower, in that method alone and with no further relaxation.", "tests": "Our sums gave free electrons' exact conductance within 1% in one, two and three dimensions, but they can miscount at a node or a small gap, usually upwards, unless the mesh there is very fine. Several metals' bulk conductances are within about 1% of those that a second code, our DFT code, gave by another method, and CoSi's and CuAl2's within 3%. A finer mesh moved most tested bulks' by at most about 1%. In six wires, of Cu, Ru, Mo, NiAl, CoSi and NbAs, a cutoff of 600 eV, 5 Å more vacuum or denser k-points in the self-consistent run moved r²SCAN's conductance by at most 1.3%, its excess energy by 0.2% and its work function by 0.09 eV (2%). Two other settings matter more. ", "lab_check": "The conductance hasn't been checked against measurements. The work functions missed our check, on 24 clean faces of ten elements, in films of 1.5 nm or more, against Derry, Kern and Worth's recommended values (as arXiv:1902.07811 quotes them). On average r²SCAN's were 0.28 eV (5.9%) off, PBEsol's 0.20 eV (4.2%) and RPBE's 0.41 eV (8.7%), mostly too low, where our mark was 5%. Their changes between faces were 38 to 43% off, against a mark of 35%, though about 89% had the right sign.", "doubts": ["Some of these results are doubtful; see the notes after them."], "results": {"r²SCAN": {"ballistic_conductance_along": {"[100]": {"in_quanta_of_2e2_over_h": 1.01, "per_area_of_the_cross_section_per_fOhm_m2": 0.246, "the_bulk's_per_fOhm_m2": 0.605, "over_the_bulk's": 0.406, "quanta_with_the_chemical_potential_shifted_by_eV": {"-0.2": 1.9, "-0.1": 2.13, "+0.1": 1.03, "+0.2": 1.0}, "conductivity_over_the_bulk's_if_all_states_had_one_lifetime": 0.11}}, "gap_eV": 0.05, "density_of_states_at_the_chemical_potential_per_eV_and_atom_of_the_conductor": 0.5, "the_bulk's_density_of_states": 0.25, "work_function_eV": 4.8, "excess_energy_eV_per_atom": 0.825, "excess_energy_per_nominal_surface_J_m2": 1.42}, "PBEsol": {"lengths_scaled_by": 0.9943, "ballistic_conductance_along": {"[100]": {"in_quanta_of_2e2_over_h": 1.15, "per_area_of_the_cross_section_per_fOhm_m2": 0.284, "the_bulk's_per_fOhm_m2": 0.604, "over_the_bulk's": 0.47, "quanta_with_the_chemical_potential_shifted_by_eV": {"-0.2": 2.11, "-0.1": 1.93, "+0.1": 1.02, "+0.2": 1.0}, "conductivity_over_the_bulk's_if_all_states_had_one_lifetime": 0.132}}, "gap_eV": 0.03, "density_of_states_at_the_chemical_potential_per_eV_and_atom_of_the_conductor": 0.579, "the_bulk's_density_of_states": 0.26, "work_function_eV": 4.79, "excess_energy_eV_per_atom": 0.905, "excess_energy_per_nominal_surface_J_m2": 1.58}, "RPBE": {"lengths_scaled_by": 1.0116, "ballistic_conductance_along": {"[100]": {"in_quanta_of_2e2_over_h": 1.12, "per_area_of_the_cross_section_per_fOhm_m2": 0.267, "the_bulk's_per_fOhm_m2": 0.581, "over_the_bulk's": 0.46, "quanta_with_the_chemical_potential_shifted_by_eV": {"-0.2": 1.72, "-0.1": 2.46, "+0.1": 1.05, "+0.2": 1.0}, "conductivity_over_the_bulk's_if_all_states_had_one_lifetime": 0.141}}, "gap_eV": 0.04, "density_of_states_at_the_chemical_potential_per_eV_and_atom_of_the_conductor": 0.534, "the_bulk's_density_of_states": 0.273, "work_function_eV": 4.66, "excess_energy_eV_per_atom": 0.628, "excess_energy_per_nominal_surface_J_m2": 1.06}, "PBEsol+SOC": {"lengths_scaled_by": 0.9943, "ballistic_conductance_along": {"[100]": {"in_quanta_of_2e2_over_h": 1.12, "per_area_of_the_cross_section_per_fOhm_m2": 0.276, "the_bulk's_per_fOhm_m2": 0.601, "over_the_bulk's": 0.46, "quanta_with_the_chemical_potential_shifted_by_eV": {"-0.2": 1.87, "-0.1": 1.9, "+0.1": 1.02, "+0.2": 1.0}, "conductivity_over_the_bulk's_if_all_states_had_one_lifetime": 0.13}}, "density_of_states_at_the_chemical_potential_per_eV_and_atom_of_the_conductor": 0.568, "the_bulk's_density_of_states": 0.261}}, "agreement_on_the_conductance_per_area": {"[100]": {"range_across_methods_as_percent_of_their_mean": 14, "it_is": "below the bulk's in every method"}}, "inside_the_wire": {"about": "In r²SCAN. The shares of the conductance along [100] weigh each state by its projections on the atoms' spheres, which favour d orbitals.", "a_bond_joins_atoms_of_the_ideal_cut_within_A": 2.93, "percent_of_the_bulk's_bonds_lost": 37, "mean_change_in_a_bond's_length_percent": -3.2, "widest_distance_across_between_nuclei_A": 5.2, "percent_of_atoms_that_lost_a_bond": 92, "percent_of_the_conductance_on_those": 95}, "structure_in_r²SCAN": {"repeat_A": [[5.5894, 0.0, 0.0]], "currents'_directions": {"[100]": [1.0, 0.0, 0.0]}, "atoms_A": [["Si", 1.205, 4.275, 6.833], ["Si", 3.761, 4.275, 8.885], ["Pd", 2.696, 5.997, 7.572], ["Pd", 2.696, 2.553, 7.572], ["Pd", -0.082, 5.757, 8.215], ["Pd", -0.082, 2.793, 8.215], ["Pd", 2.984, 4.275, 5.231], ["Si", 4.541, 5.899, 6.015], ["Si", 4.541, 2.651, 6.015], ["Pd", 0.123, 4.275, 4.757], ["Si", 1.782, 5.492, 9.771], ["Si", 1.782, 3.058, 9.771]]}, "notes_on_the_results": {"doubts": ["In r²SCAN, PBEsol and RPBE it has a gap, so only thermal carriers conduct, and their number is very unsure, as these functionals usually underestimate gaps. The work function is then counted from within that gap.", "In PBEsol+SOC the conductance changes by over half within 0.1 eV of the chemical potential, so a small error in the levels would move it much."]}, "run_times": ["r²SCAN relaxation of a bulk crystal, in VASP, 2 runs (8 atoms): 133 to 293 s each on 16 vCPUs (AMD EPYC).", "r²SCAN bands of a bulk crystal, in VASP (8 atoms): 978 s on 32 vCPUs (AMD EPYC).", "PBEsol relaxation of a bulk crystal, in VASP, 2 runs (8 atoms): 43 to 218 s each on 16 vCPUs (Intel Xeon).", "PBEsol bands of a bulk crystal, in VASP (8 atoms): 445 s on 32 vCPUs (AMD EPYC).", "RPBE relaxation of a bulk crystal, in VASP, 2 runs (8 atoms): 90 to 262 s each on 16 vCPUs (AMD EPYC, Intel Xeon).", "RPBE bands of a bulk crystal, in VASP (8 atoms): 380 s on 32 vCPUs (AMD EPYC).", "PBEsol bands with spin–orbit coupling of a bulk crystal, in VASP (8 atoms): 1,431 s on 32 vCPUs (AMD EPYC).", "PBEsol relaxation of a wire, in VASP, 2 runs (12 atoms): 135 to 148 s each on 32 vCPUs (AMD EPYC, Intel Xeon).", "r²SCAN relaxation of a wire, in VASP (12 atoms): 287 s on 32 vCPUs (AMD EPYC).", "r²SCAN single point of a wire, in VASP, 4 runs (12 atoms): 229 to 305 s each on 32 vCPUs (AMD EPYC, Intel Xeon).", "r²SCAN bands of a wire, in VASP (12 atoms): 578 s on 32 vCPUs (AMD EPYC).", "r²SCAN single point of a bulk crystal, in VASP (8 atoms): 484 s on 16 vCPUs (AMD EPYC).", "PBEsol bands of a wire, in VASP (12 atoms): 206 s on 32 vCPUs (AMD EPYC).", "PBEsol single point of a bulk crystal, in VASP (8 atoms): 151 s on 16 vCPUs (AMD EPYC).", "RPBE bands of a wire, in VASP (12 atoms): 223 s on 32 vCPUs (Intel Xeon).", "RPBE single point of a bulk crystal, in VASP (8 atoms): 105 s on 16 vCPUs (AMD EPYC).", "PBEsol bands with spin–orbit coupling of a wire, in VASP (12 atoms): 803 s on 32 vCPUs (AMD EPYC)."]}